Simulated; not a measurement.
{"formula": "KSbI4", "space_group": "C2/m", "property": "phonon spectrum", "method": {"name": "harmonic phonons by finite displacements in r²SCAN+rVV10", "program": "Our DFT code for the forces and phonopy 4.13 for the interpolation, with our own scripts for the force constants and sums", "known_error": "In our tests of r²SCAN, 11 of 136 crystals with a measured structure had an imaginary mode, and in 7 crystals whose lowest mode was at 20i to 73i cm⁻¹, VASP's lay within 9 cm⁻¹ of it."}, "notes": ["The force constants are from frozen waves at 6 distinct wavevectors, on a superlattice that is at least 8 Å across.", "The LO–TO splitting is from Born charges and ε∞ found by perturbation theory in our DFT code with r²SCAN.", "The optical frequencies at Γ are without the shift of the longitudinal modes.", "The zone's boundary is listed only where a wave doubles the cell.", "The dispersion's lines are in the reciprocal axes of the conventional cell, and run from Γ up to the wave that doubles the primitive cell. A point with * is interpolated, which is least sure for the lowest branches, and can make a real mode imaginary. At ζ = 0 the longitudinal modes have their shift for that direction. On a superlattice under 10 Å across, a low mode with * can be off by half or more, as one was in our test of HfVGe.", "A negative frequency is an imaginary one.", "Wavevectors q are in the reciprocal axes of the conventional cell.", "The values leave out spin–orbit coupling.", "The remaining notes are on the crystal's structure and ground state.", "The gap of a halide in r²SCAN+rVV10 is typically 25 to 35% too narrow, by our tests.", "With spin–orbit coupling a gap in r²SCAN+rVV10 is usually too narrow, so it needn't be nearer the real one than the gap without."], "caution": "Some of these results are doubtful; see the notes after them.", "structure": {"cell": {"a": 13.803, "b": 4.432, "c": 8.592, "beta": 103.79}, "sites": [["K", "2a", 0, 0, 0], ["Sb", "2d", 0, 0.5, 0.5], ["I", "4i", 0.1283, 0, 0.404], ["I", "4i", 0.3623, 0, 0.17]], "relaxed_in": "r²SCAN+rVV10", "starting_structure": "a calculated one from the Alexandria database"}, "values": {"has_imaginary_modes": true, "most_imaginary_frequency_cm-1": -8, "most_imaginary_at": "q = (1, 0, 1/2)", "highest_frequency_cm-1": 165, "optical_frequencies_at_gamma_cm-1": [-4, 41, 43, 51, 53, 56, 73, 94, 96, 102, 107, 109, 113, 142, 152], "highest_longitudinal_frequency_at_gamma_cm-1": 165, "frequencies_at_zone_boundary_cm-1": {"q = (1, 0, 1/2)": [-8, 24, 26, 31, 38, 41, 55, 55, 62, 71, 89, 98, 104, 107, 108, 127, 143, 161], "q = (0, 0, 1/2)": [-4, 19, 22, 25, 30, 32, 56, 58, 66, 68, 94, 99, 103, 107, 108, 146, 147, 157], "q = (1/2, 1/2, 1/2)": [12, 36, 37, 41, 44, 54, 60, 63, 68, 73, 89, 94, 98, 106, 107, 129, 138, 149], "q = (1, 0, 0)": [13, 18, 29, 41, 41, 44, 50, 50, 63, 71, 89, 96, 97, 106, 107, 123, 158, 165], "q = (1/2, 1/2, 0)": [14, 21, 41, 46, 47, 58, 58, 64, 67, 71, 90, 94, 99, 105, 118, 130, 131, 144]}, "dispersion_cm-1": {"(ζ, 0, 0)": {"ζ = 0": [-4, 0, 0, 0, 42, 43, 51, 53, 57, 73, 94, 98, 102, 107, 109, 117, 148, 165], "ζ = 1/4*": [4, 7, 12, 15, 41, 43, 51, 52, 58, 73, 94, 97, 101, 107, 108, 119, 149, 165], "ζ = 1/2*": [9, 13, 22, 28, 39, 43, 51, 51, 60, 73, 92, 96, 99, 107, 107, 122, 153, 165], "ζ = 3/4*": [12, 17, 28, 38, 39, 43, 50, 51, 62, 72, 90, 96, 98, 106, 107, 123, 156, 165], "ζ = 1": [13, 18, 29, 41, 41, 44, 50, 50, 63, 71, 89, 96, 97, 106, 107, 123, 158, 165]}, "(0, ζ, 0)": {"ζ = 0": [0, 0, 0, 38, 41, 51, 53, 56, 73, 94, 97, 100, 102, 109, 113, 143, 145, 152], "ζ = 1/4*": [18, 21, 32, 40, 52, 55, 61, 62, 70, 71, 89, 98, 104, 113, 118, 127, 137, 149], "ζ = 1/2*": [10, 25, 41, 46, 47, 58, 59, 63, 67, 71, 92, 92, 98, 105, 119, 130, 131, 143], "ζ = 3/4*": [20, 36, 41, 42, 52, 57, 62, 64, 67, 71, 81, 96, 101, 117, 122, 128, 135, 144], "ζ = 1": [13, 18, 29, 41, 41, 44, 50, 50, 63, 71, 89, 96, 97, 106, 107, 123, 158, 165]}, "(0, 0, ζ)": {"ζ = 0": [-4, 0, 0, 0, 42, 43, 51, 53, 58, 73, 94, 99, 102, 107, 109, 142, 152, 160], "ζ = 1/8*": [-4, 6, 7, 11, 38, 42, 52, 56, 59, 72, 94, 100, 101, 107, 109, 143, 152, 160], "ζ = 1/4*": [-4, 11, 14, 21, 32, 38, 54, 58, 62, 70, 94, 100, 102, 107, 109, 144, 151, 158], "ζ = 3/8*": [-4, 15, 20, 26, 29, 33, 55, 58, 66, 68, 94, 99, 102, 107, 108, 145, 149, 158], "ζ = 1/2": [-4, 19, 22, 25, 30, 32, 56, 58, 66, 68, 94, 99, 103, 107, 108, 146, 147, 157]}}, "density_of_states": {"bin_width_cm-1": 10, "percent_of_modes": [0, 4, 7, 9, 8, 12, 11, 6, 4, 8, 11, 4, 5, 5, 6, 2, 0], "percent_imaginary": "<0.1"}, "mean_frequency_cm-1": null, "zero_point_energy_meV_per_atom": null, "vibrational_entropy_J_per_K_mol_atoms": null, "isochoric_heat_capacity_J_per_K_mol_atoms": null}, "ground_state": {"method": "r²SCAN+rVV10", "program": "our DFT code", "energy_above_hull_meV_per_atom": 47, "magnetic_order": "none"}, "notes_on_the_results": {"notes": ["There are imaginary modes at 3 of the 6 wavevectors that were calculated. The lowest calculated mode is 8i cm⁻¹ at q = (1, 0, 1/2). It has 80% of its kinetic energy on I and 20% on K. K moves furthest. So the crystal would probably distort at 0 K, unless zero-point motion prevents it. Heat can make such a structure stable, which harmonic phonons can't show.", "The sums over the modes don't count as values, since they need every mode to be real. With every imaginary mode taken as a real one of the same size, the sums over the zone give a mean frequency of 78 cm⁻¹, a zero-point energy of 14.5 meV per atom, and at 298 K an entropy of 53.5 and a heat capacity of 24.6 J/(K·mol of atoms)."]}, "run_times": {"this_property": ["Our DFT code, r²SCAN+rVV10 single point, 17 runs (6 atoms, 128 k-points): 28 to 42 s each on 4 vCPUs (Intel Xeon), summing to 10 min.", "Our DFT code, r²SCAN+rVV10 single point, 41 runs (12 atoms, 64 k-points): 15 to 77 s each on 16 vCPUs (Intel Xeon), summing to 20 min.", "Our DFT code, r²SCAN DFPT permittivity and Born charges with their ground state (6 atoms, 60 k-points, further k-points of its own for the field's response): 26 s on 16 vCPUs (Intel Xeon).", "phonopy, phonon spectrum and thermal properties from given force constants (6 atoms): 2 s on 4 vCPUs (AMD EPYC).", "phonopy, phonon density of states from given force constants (6 atoms): 1 s on 4 vCPUs (AMD EPYC).", "phonopy, phonon dispersion from given force constants (6 atoms): 1 s on 4 vCPUs (AMD EPYC).", "Together these used 6.2 vCPU-hours."]}}